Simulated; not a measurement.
{"formula": "Au2O(SeO3)2", "space_group": "Pba2", "property": "point defect", "of": {"defect": "F on O's site", "site": ["O", "2a", 0, 0, 0.6879]}, "method": {"name": "HSE06 supercell at one k-point, with the atoms held where r²SCAN+rVV10 left them after a search in PBEsol, and corrected for its size", "program": "VASP 6.6.1, with our DFT code for the band gap and the permittivities, and pydefect 0.10.1 for the correction", "known_error": "Twenty donors' levels were 0.13 eV from measured ones on average, but the eight deeper than 0.1 eV were 0.3 off and the worst 1.2."}, "notes": ["Charges from +1 to −3 were calculated, in a supercell of 88 atoms whose images lie 10.5 Å apart. There, at one mean-value k-point, away from Γ, VASP relaxed 24 defect structures with PBEsol, and then, with r²SCAN+rVV10, the best at each charge that the defect held. A relaxation stops, often at its first step in the second functional, once it is predicted to gain under 4 meV more in the first or 8 meV in the second, and that gain is counted. One that runs out of steps may have up to 50 meV left. The size correction (after Kumagai and Oba) uses a static permittivity of 4.3 to 9.6 by axis. Of three sites it is on the one that is lowest at a charge of +1, by 0.40 and 0.43 eV in PBEsol. Its other charges were started only there, and on another site its levels may differ. Of the four sites that O has, only three were calculated.", "The study in r²SCAN has these doubts. A charge more negative than −1 would be unusual for this defect, and isn't counted. Its last electrons may be trapped on the host's atoms beside it. Whether a charge more negative than −1 is stable isn't known, since that turns on an energy that this method can't give. The hybrid ran only on its structures, so a level beside a charge of −2 isn't settled here either.", "Each charge's spin was chosen at a k-point that splits degenerate levels, and in PBEsol unless another came close there, so a higher one may be the true one. Only the nearest neighbours are listed, so longer bonds may be left out.", "The remaining notes are on the crystal's structure and ground state.", "In our tests on compounds of Rh, Ir, Pd, Pt or Au with oxygen or a halogen, the gap in r²SCAN+rVV10 was typically 30 to 50% narrower than HSE06's, which may itself be too wide."], "caution": "Some of these results are doubtful; see the notes after them.", "structure": {"cell": {"a": 6.911, "b": 11.419, "c": 3.977}, "sites": [["Au", "4c", 0.1927, 0.0645, 0], ["Se", "4c", 0.1059, 0.3271, 0.2644], ["O", "2a", 0, 0, 0.6879], ["O", "4c", 0.0324, 0.2107, 0.0148], ["O", "4c", 0.1223, 0.6247, 0.3614], ["O", "4c", 0.1587, 0.4173, 0.9298]], "relaxed_in": "r²SCAN+rVV10", "starting_structure": "a calculated one from the Materials Project"}, "values": {"host_band_gap_eV": 3.0, "stable_charges": [1, 0, -1], "further_charges_may_be_stable": true, "transition_levels": [{"charges": "+1/0", "above_valence_band_eV": 1.59, "below_conduction_band_eV": 1.4}, {"charges": "0/-1", "above_valence_band_eV": 2.4, "below_conduction_band_eV": 0.59}]}, "ground_state": {"method": "r²SCAN+rVV10", "program": "our DFT code", "energy_above_hull_meV_per_atom": 5, "magnetic_order": "none"}, "notes_on_the_results": {"notes": ["VASP then ran HSE06 on four of the defect's structures and on the perfect cell, with the atoms held. Those are the states that were stable in r²SCAN or might become so, and the hybrid hasn't tested any other charge. The valence-band top is the perfect cell's highest level, moved by r²SCAN's step from its k-point to the true top, and the gap of 3.0 eV is HSE06's by our DFT code. These values leave out spin–orbit coupling, which widens the ground state's gap by 0.03 eV.", "As the Fermi level rises through the gap, the defect's charge goes from +1 to 0, then −1. (+1/0) lies 1.59 eV above the valence-band top and 1.40 eV below the conduction-band bottom. (0/−1) lies 2.40 eV above the valence-band top and 0.59 eV below the conduction-band bottom.", "Counting from the valence-band top, the study from r²SCAN+rVV10's energies, in the same gap, has (+1/0) at 1.64 eV; (0/−1) at 2.38 eV; (−1/−2) at 2.86 eV. Not all of that study's levels are settled.", "At a charge of +1, it has 2 Au at 2.07 Å, where O had 2 Au at 1.96 Å. At a charge of 0, with one unpaired electron and 58% of the atoms' spin on one Au, it has 2 Au at 2.01 to 2.31 Å, where O had 2 Au at 1.96 Å, and lies 0.3 Å off the site. At a charge of −1, with two unpaired electrons and 58% of the atoms' spin on two Au, it has 2 Au at 2.24 Å, where O had 2 Au at 1.96 Å, and lies 0.4 Å off the site.", "HSE06 often makes so wide a gap too narrow, by a few tenths of an eV or, in the widest, by over 2 eV, so levels may lie further from one edge or both than is given, and one just inside the true gap may be missed."]}, "run_times": {"this_property": ["Our DFT code, r²SCAN single point, 2 runs (22 atoms): 20 s (30 k-points) and 49 s (120 k-points) on 4 vCPUs (AMD EPYC).", "Our DFT code, r²SCAN single point with band energies (22 atoms, 30 k-points, bands at 72 k-points): 19 s on 16 vCPUs (AMD EPYC).", "Our DFT code, r²SCAN single point with band energies, 3 runs (22 atoms): from 22 s (30 k-points, bands at 8 k-points) to 32 s (30 k-points, bands at 26 k-points) on 4 vCPUs (AMD EPYC), summing to 81 s.", "Our DFT code, HSE06 single point with band energies (22 atoms, 30 k-points, bands at 2 k-points): 1.9 min on 16 vCPUs (AMD EPYC).", "Our DFT code, r²SCAN DFPT Γ-point phonons, permittivity and Born charges with their ground state (22 atoms, 48 k-points, further k-points of its own for the field's response): 12 min on 4 vCPUs (Intel Xeon Platinum 8124M).", "pydefect, finite-size charge corrections, 29 runs: 2 to 3 s each on 4 vCPUs, summing to 62 s.", "Its runs, timed or not, include those on the perfect crystal, and the semilocal search for the defect's structures."]}}